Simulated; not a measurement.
{"formula": "Ca2Si", "space_group": "Pnma", "property": "point defect", "of": {"defect": "C on Si's site"}, "method": {"name": "r²SCAN supercell at one k-point, searched from several starting structures in PBEsol, corrected for its size, and set against HSE06's band edges", "program": "VASP 6.6.1, with our DFT code for the band edges and the permittivity, and pydefect 0.10.1 for the correction", "known_error": "This sort of defect wasn't checked systematically, but donors' levels deeper than 0.1 eV were 0.4 eV from measured ones on average, and anion vacancies' 0.6 eV; formation energies were 0.5 eV off for Schottky and Frenkel pairs, nearly all in halides, and a like calculation of neutral oxygen vacancies was 0.8 eV off."}, "notes": ["Charges from +2 to −2 were calculated, in a supercell of 48 atoms whose images lie 11.8 Å apart. There, at one mean-value k-point, away from Γ, VASP relaxed 17 defect structures with PBEsol, and then, with r²SCAN, the best at each charge that the defect held. A relaxation stops, often at its first step in the second functional, once it is predicted to gain under 4 meV more in the first or 8 meV in the second, and that gain is counted. One that runs out of steps may have up to 50 meV left. The size correction (after Kumagai and Oba) uses a static permittivity of 23 to 27 by axis, from our DFT code's perturbation theory with r²SCAN. That functional gives this crystal a direct gap of only 0.54 eV, so the permittivity is a rough one, from a coarse k-mesh that avoids the points of high symmetry."], "caution": "Some of these results are doubtful; see the notes after them.", "values": {"host_band_gap_eV": 0.71, "stable_charges": [0], "transition_levels": [], "formation_energy_with_fermi_level_at_valence_band_top_eV": {"+2": 1.74, "+1": 1.76, "0": 1.7}, "formation_energy_with_fermi_level_in_mid_gap_eV": 1.7, "growth_for_these_energies": {"favours_the_defect": "most", "chemical_potentials_from_elements_at_0_K_eV": {"C": -0.47, "Si": -1.63}, "in_equilibrium_with": ["elemental Ca", "solid Ca₂C₃ from our own calculations"]}}, "structure": {"cell": {"a": 7.619, "b": 4.815, "c": 9.007}, "sites": [["Ca", "4c", 0.0194, 0.25, 0.1776], ["Ca", "4c", 0.1537, 0.25, 0.5751], ["Si", "4c", 0.2534, 0.25, 0.8958]], "relaxed_in": "r²SCAN", "starting_structure": "a calculated one from the Materials Project"}, "ground_state": {"method": "r²SCAN", "program": "our DFT code", "energy_above_hull_meV_per_atom": 0, "magnetic_order": "none"}, "notes_on_the_results": {"notes": ["Aligned by the mean electrostatic potential, HSE06's valence-band top lies 0.10 eV below r²SCAN's, and its conduction-band bottom 0.07 eV above r²SCAN's, whose gap is 0.54 eV with the supercell's settings. Unless it is said below, a deep level stays put while those edges move, so its depth changes by that edge's shift.", "The defect is neutral at every Fermi level, with no level in the gap. No positive state was found to be stable in the gap (though the crossing (+2/0) lies only 0.02 eV inside the valence band).", "At a charge of 0, it has 5 Ca at 2.56 to 2.68 Å, where Si had 9 Ca at 2.98 to 3.56 Å (of which 4 Ca are now 3.57 to 3.96 Å away), and lies 0.4 Å off the site.", "At a charge of +2, where it isn't stable, the last carriers may be the band's own, which only so small a cell holds near the defect. An electron that might trap itself beside it wasn't sought. Only the nearest neighbours are listed, so longer bonds may be left out.", "The remaining notes are on the crystal's structure and ground state.", "At its size, the gap in r²SCAN is typically 20 to 40% too narrow, by our tests, and can be under half the real one."]}, "run_times": {"this_property": ["Our DFT code, r²SCAN single point (12 atoms, 45 k-points): 7 s on 4 vCPUs (AMD EPYC).", "Our DFT code, HSE06 single point with band energies (12 atoms, 54 k-points, bands at 2 k-points): 88 s on 16 vCPUs (AMD EPYC).", "Our DFT code, r²SCAN single point with band energies (12 atoms, 72 k-points, bands at 4 k-points): 14 s on 4 vCPUs (AMD EPYC).", "Our DFT code, r²SCAN DFPT permittivity and Born charges with their ground state (12 atoms, 45 k-points): 2.3 min on 16 vCPUs (AMD EPYC).", "Our DFT code, r²SCAN DFPT Γ-point phonons with their ground state (12 atoms, 45 k-points): 6.8 min on 16 vCPUs (AMD EPYC).", "pydefect, finite-size charge corrections, 17 runs: 2 to 3 s each on 4 vCPUs, summing to 38 s.", "Its runs, timed or not, include those on the perfect crystal, and any on an element, but not those behind its hull of competing phases."]}}